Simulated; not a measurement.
{"series": "Core levels after adsorption of NbCl5 on the metals, nitrides and oxides that meet in selective deposition", "what_changes": "the surface", "about": "These values are gathered from the members' own records, and the series may have further members that aren't given here. A pair of members is compared in the methods that have both. The methods disagree on it if two put it in opposite orders, each by more than any stated margin, and it's otherwise too close to tell if one is within that margin. Signs are counted likewise. A percentage is null where the mean size is within the margin. Agreement between methods doesn't show that they're right.", "quantities": [{"quantity": "Nb 3d5/2 binding energy from the Fermi level, in eV", "methods_and_checks": ["Plane-wave PAW DFT in VASP 6.6.1, as the difference of total energies with and without a core hole, corrected on a surface for the hole's periodic images. Each functional takes the same structure, which r²SCAN+rVV10 in our DFT code relaxed, mostly from a learned potential's proposal. Each element's binding energies are tied to one measured line, so the functionals' agreement on their size shows little, and it's their changes between members that test them. The runs have a frozen core, and on our test molecules r²SCAN's 2p shifts of Al, Si, P and S were on average 6 to 7% larger than all-electron PySCF's, by up to 0.6 eV, and some metals' were off by as large a share or more. A small shift whose initial- and final-state parts nearly cancel can be off by a larger one. A member with unlike atoms of an element gives the sort that its note names. Unless the quantity names an element, that atom can be of another element from one member to the next, as the one that binds comes first. Outside metals each face has its own zero, its vacuum level, so a change of binding energy between faces includes that of their potentials, and spectra wouldn't show it as it stands. Members can differ in their site and coverage, and their own records have the known errors."], "members": [{"member": "bare Ru(0001)", "note": "3d5/2 of Nb in NbCl5, bonded to 5 Cl, and to 3 Ru of the surface; its sort is unchecked against measurements", "r²SCAN": 204.32, "RPBE": 204.14, "PBEsol": 204.12}, {"member": "Ru(0001), with a quarter layer of O in hcp hollows (2×2)", "note": "3d5/2 of Nb in NbCl5, bonded to 5 Cl, and to O of the surface; its sort is unchecked against measurements", "r²SCAN": 205.02, "RPBE": 204.76, "PBEsol": 204.72}], "agreement": {"margin": 0.1, "all methods": {"on_each_member's_sign": {"agree": 2, "disagree": 0}, "on_each_pair's_order": {"agree": 1, "disagree": 0}}, "RPBE against r²SCAN": {"on_each_member's_sign": {"agree": 2, "disagree": 0}, "on_each_pair's_order": {"agree": 1, "disagree": 0}, "mean_difference": -0.22, "mean_absolute_difference_as_percent_of_the_mean_size": 0.1, "mean_absolute_difference_in_changes_between_members_as_percent_of_their_mean_size": 11.4}, "PBEsol against r²SCAN": {"on_each_member's_sign": {"agree": 2, "disagree": 0}, "on_each_pair's_order": {"agree": 1, "disagree": 0}, "mean_difference": -0.25, "mean_absolute_difference_as_percent_of_the_mean_size": 0.1, "mean_absolute_difference_in_changes_between_members_as_percent_of_their_mean_size": 14.3}}}, {"quantity": "shift from free NbCl5's Nb bonded to 5 Cl, in eV", "methods_and_checks": ["Plane-wave PAW DFT in VASP 6.6.1, as the difference of total energies with and without a core hole, corrected on a surface for the hole's periodic images. Each functional takes the same structure, which r²SCAN+rVV10 in our DFT code relaxed, mostly from a learned potential's proposal. Each element's binding energies are tied to one measured line, so the functionals' agreement on their size shows little, and it's their changes between members that test them. The runs have a frozen core, and on our test molecules r²SCAN's 2p shifts of Al, Si, P and S were on average 6 to 7% larger than all-electron PySCF's, by up to 0.6 eV, and some metals' were off by as large a share or more. A small shift whose initial- and final-state parts nearly cancel can be off by a larger one. A member with unlike atoms of an element gives the sort that its note names. Unless the quantity names an element, that atom can be of another element from one member to the next, as the one that binds comes first. Outside metals each face has its own zero, its vacuum level, so a change of binding energy between faces includes that of their potentials, and spectra wouldn't show it as it stands. Members can differ in their site and coverage, and their own records have the known errors."], "members": [{"member": "bare Ru(0001)", "note": "3d5/2 of Nb in NbCl5, bonded to 5 Cl, and to 3 Ru of the surface; counted from free NbCl5's Nb bonded to 5 Cl; its sort is unchecked against measurements", "r²SCAN": -5.34, "RPBE": -5.17, "PBEsol": -4.84}, {"member": "Ru(0001), with a quarter layer of O in hcp hollows (2×2)", "note": "3d5/2 of Nb in NbCl5, bonded to 5 Cl, and to O of the surface; counted from free NbCl5's Nb bonded to 5 Cl; its sort is unchecked against measurements", "r²SCAN": -4.48, "RPBE": -4.4, "PBEsol": -4.12}, {"member": "Si(100)-(2×1), with one H on each dimer atom", "note": "3d5/2 of Nb in NbCl5, bonded to H and 5 Cl; counted from free NbCl5's Nb bonded to 5 Cl; its own record has a doubt; its sort is unchecked against measurements. Its energy was slow to settle, probably as electrons drifted into a level that the hole pulls down, so every functional's value may include some or all of that transfer. Its values, but for PBEsol's, are from a second start, which stops sooner, with less transfer of electrons, and where a transfer is real the first may be the better.", "HSE06": -2.41, "PBEsol": -2.44}, {"member": "β-Si₃N₄(0001) with 6.0 NH₂ and 6.0 NH per nm²", "note": "3d5/2 of Nb in NbCl5, bonded to 5 Cl, and to N of the surface; counted from free NbCl5's Nb bonded to 5 Cl; its own record has a doubt; its sort is unchecked against measurements. Its energy was slow to settle, probably as electrons drifted into a level that the hole pulls down, so every functional's value may include some or all of that transfer.", "r²SCAN": -4.16, "HSE06": -4.03, "PBEsol": -4.11}, {"member": "hydroxylated α-Al₂O₃(0001), with 15.3 bridging OH per nm²", "note": "3d5/2 of Nb in NbCl5, bonded to 5 Cl, and to O of the surface; counted from free NbCl5's Nb bonded to 5 Cl; its own record has a doubt; its sort is unchecked against measurements. Its energy was slow to settle, probably as electrons drifted into a level that the hole pulls down, so every functional's value may include some or all of that transfer. Its values, but for PBEsol's, are from a second start, which stops sooner, with less transfer of electrons, and where a transfer is real the first may be the better.", "HSE06": -2.44, "PBEsol": -2.7}, {"member": "hydroxylated monoclinic HfO₂(-111), with 2.3 terminal OH and 2.3 bridging OH per nm²", "note": "3d5/2 of Nb in NbCl5, bonded to 5 Cl, and to O of the surface; counted from free NbCl5's Nb bonded to 5 Cl; its own record has a doubt; its sort is unchecked against measurements. Its energy was slow to settle, probably as electrons drifted into a level that the hole pulls down, so every functional's value may include some or all of that transfer.", "r²SCAN": -1.97, "HSE06": -1.81, "PBEsol": -2.02}, {"member": "amorphous SiO₂ with 4.1 OH per nm²", "note": "3d5/2 of Nb in NbCl5, bonded to 5 Cl, and to O of the surface; counted from free NbCl5's Nb bonded to 5 Cl; its sort is unchecked against measurements", "r²SCAN": -0.91, "HSE06": -0.86, "PBEsol": -0.98}, {"member": "α-cristobalite SiO₂(101) with 4.9 single silanols per nm²", "note": "3d5/2 of Nb in NbCl5, bonded to 5 Cl, and to O of the surface; counted from free NbCl5's Nb bonded to 5 Cl; its sort is unchecked against measurements", "r²SCAN": -0.78, "HSE06": -0.73, "PBEsol": -0.85}, {"member": "α-cristobalite SiO₂(101) with 2.4 OSiMe₃ and 2.4 OH per nm²", "note": "3d5/2 of Nb in NbCl5, bonded to 5 Cl, and to O of the surface; counted from free NbCl5's Nb bonded to 5 Cl; its own record has a doubt; its sort is unchecked against measurements. Its energy was slow to settle, probably as electrons drifted into a level that the hole pulls down, so every functional's value may include some or all of that transfer.", "r²SCAN": -1.74, "HSE06": -1.61, "PBEsol": -1.79}]}, {"quantity": "Cl 2p3/2 binding energy from the Fermi level, in eV", "methods_and_checks": ["Plane-wave PAW DFT in VASP 6.6.1, as the difference of total energies with and without a core hole, corrected on a surface for the hole's periodic images. Each functional takes the same structure, which r²SCAN+rVV10 in our DFT code relaxed, mostly from a learned potential's proposal. Each element's binding energies are tied to one measured line, so the functionals' agreement on their size shows little, and it's their changes between members that test them. The runs have a frozen core, and on our test molecules r²SCAN's 2p shifts of Al, Si, P and S were on average 6 to 7% larger than all-electron PySCF's, by up to 0.6 eV, and some metals' were off by as large a share or more. A small shift whose initial- and final-state parts nearly cancel can be off by a larger one. A member with unlike atoms of an element gives the sort that its note names. Unless the quantity names an element, that atom can be of another element from one member to the next, as the one that binds comes first. Outside metals each face has its own zero, its vacuum level, so a change of binding energy between faces includes that of their potentials, and spectra wouldn't show it as it stands. Members can differ in their site and coverage, and their own records have the known errors."], "members": [{"member": "bare Ru(0001)", "note": "2p3/2 of Cl in NbCl5, bonded to Nb, and to 2 Ru of the surface; its sort is unchecked against measurements", "r²SCAN": 198.83, "RPBE": 198.88, "PBEsol": 198.94}, {"member": "Ru(0001), with a quarter layer of O in hcp hollows (2×2)", "note": "2p3/2 of Cl in NbCl5, bonded to Nb, and to 2 Ru of the surface; its sort is unchecked against measurements", "r²SCAN": 198.72, "RPBE": 198.79, "PBEsol": 198.86}], "agreement": {"margin": 0.1, "all methods": {"on_each_member's_sign": {"agree": 2, "disagree": 0}, "on_each_pair's_order": {"agree": 0, "disagree": 0, "too_close_to_tell": 1}}, "RPBE against r²SCAN": {"on_each_member's_sign": {"agree": 2, "disagree": 0}, "on_each_pair's_order": {"agree": 0, "disagree": 0, "too_close_to_tell": 1}, "mean_difference": 0.06, "mean_absolute_difference_as_percent_of_the_mean_size": 0.0, "mean_absolute_difference_in_changes_between_members_as_percent_of_their_mean_size": 18.2}, "PBEsol against r²SCAN": {"on_each_member's_sign": {"agree": 2, "disagree": 0}, "on_each_pair's_order": {"agree": 0, "disagree": 0, "too_close_to_tell": 1}, "mean_difference": 0.125, "mean_absolute_difference_as_percent_of_the_mean_size": 0.1, "mean_absolute_difference_in_changes_between_members_as_percent_of_their_mean_size": 27.3}}}, {"quantity": "shift from free NbCl5's Cl bonded to Nb, in eV", "methods_and_checks": ["Plane-wave PAW DFT in VASP 6.6.1, as the difference of total energies with and without a core hole, corrected on a surface for the hole's periodic images. Each functional takes the same structure, which r²SCAN+rVV10 in our DFT code relaxed, mostly from a learned potential's proposal. Each element's binding energies are tied to one measured line, so the functionals' agreement on their size shows little, and it's their changes between members that test them. The runs have a frozen core, and on our test molecules r²SCAN's 2p shifts of Al, Si, P and S were on average 6 to 7% larger than all-electron PySCF's, by up to 0.6 eV, and some metals' were off by as large a share or more. A small shift whose initial- and final-state parts nearly cancel can be off by a larger one. A member with unlike atoms of an element gives the sort that its note names. Unless the quantity names an element, that atom can be of another element from one member to the next, as the one that binds comes first. Outside metals each face has its own zero, its vacuum level, so a change of binding energy between faces includes that of their potentials, and spectra wouldn't show it as it stands. Members can differ in their site and coverage, and their own records have the known errors."], "members": [{"member": "bare Ru(0001)", "note": "2p3/2 of Cl in NbCl5, bonded to Nb, and to 2 Ru of the surface; counted from free NbCl5's Cl bonded to Nb (the mean of 5 such atoms, at 205.83 eV in r²SCAN, which lie from 205.43 to 206.10); its sort is unchecked against measurements", "r²SCAN": -1.96, "RPBE": -1.97, "PBEsol": -1.72}, {"member": "Ru(0001), with a quarter layer of O in hcp hollows (2×2)", "note": "2p3/2 of Cl in NbCl5, bonded to Nb, and to 2 Ru of the surface; counted from free NbCl5's Cl bonded to Nb (the mean of 5 such atoms, at 205.83 eV in r²SCAN, which lie from 205.43 to 206.10); its sort is unchecked against measurements", "r²SCAN": -1.9, "RPBE": -1.91, "PBEsol": -1.67}, {"member": "Si(100)-(2×1), with one H on each dimer atom", "note": "2p3/2 of Cl in NbCl5, bonded to Nb; the mean of 4 at -2.14 and 1 at -1.42 in r²SCAN; counted from free NbCl5's Cl bonded to Nb (the mean of 5 such atoms, at 205.83 eV in r²SCAN, which lie from 205.43 to 206.10); its own record has a doubt; its sort is unchecked against measurements. At least one line's energy was slow to settle, probably as electrons drifted into a level that the hole pulls down, so every functional's value may include some or all of that transfer. At least one line's values, but for PBEsol's, are from a second start, which stops sooner, with less transfer of electrons, and where a transfer is real the first may be the better.", "PBEsol": -2.04}, {"member": "β-Si₃N₄(0001) with 6.0 NH₂ and 6.0 NH per nm²", "note": "2p3/2 of Cl in NbCl5, bonded to Nb; the mean of 4 at -3.97 and 1 at -3.47 in r²SCAN; counted from free NbCl5's Cl bonded to Nb (the mean of 5 such atoms, at 205.83 eV in r²SCAN, which lie from 205.43 to 206.10); its sort is unchecked against measurements", "r²SCAN": -3.87, "HSE06": -3.88, "PBEsol": -3.83}, {"member": "hydroxylated α-Al₂O₃(0001), with 15.3 bridging OH per nm²", "note": "2p3/2 of Cl in NbCl5, bonded to Nb; counted from free NbCl5's Cl bonded to Nb (the mean of 5 such atoms, at 205.83 eV in r²SCAN, which lie from 205.43 to 206.10); its own record has a doubt; its sort is unchecked against measurements", "r²SCAN": -2.73, "HSE06": -2.74, "PBEsol": -2.73}, {"member": "hydroxylated monoclinic HfO₂(-111), with 2.3 terminal OH and 2.3 bridging OH per nm²", "note": "2p3/2 of Cl in NbCl5, bonded to Nb, and to Hf of the surface; the mean of 1 at -2.15 and 1 at -1.76 in r²SCAN; counted from free NbCl5's Cl bonded to Nb (the mean of 5 such atoms, at 205.83 eV in r²SCAN, which lie from 205.43 to 206.10); its sort is unchecked against measurements", "r²SCAN": -1.96, "HSE06": -1.96, "PBEsol": -1.97}, {"member": "amorphous SiO₂ with 4.1 OH per nm²", "note": "2p3/2 of Cl in NbCl5, bonded to Nb; the mean of 4 at -1.35 and 1 at -0.78 in r²SCAN; counted from free NbCl5's Cl bonded to Nb (the mean of 5 such atoms, at 205.83 eV in r²SCAN, which lie from 205.43 to 206.10); its sort is unchecked against measurements", "r²SCAN": -1.23, "HSE06": -1.23, "PBEsol": -1.27}, {"member": "α-cristobalite SiO₂(101) with 4.9 single silanols per nm²", "note": "2p3/2 of Cl in NbCl5, bonded to Nb; the mean of 4 at -1.16 and 1 at -0.54 in r²SCAN; counted from free NbCl5's Cl bonded to Nb (the mean of 5 such atoms, at 205.83 eV in r²SCAN, which lie from 205.43 to 206.10); its sort is unchecked against measurements", "r²SCAN": -1.04, "HSE06": -1.04, "PBEsol": -1.07}, {"member": "α-cristobalite SiO₂(101) with 2.4 OSiMe₃ and 2.4 OH per nm²", "note": "2p3/2 of Cl in NbCl5, bonded to Nb; the mean of 4 at -1.97 and 1 at -1.24 in r²SCAN; counted from free NbCl5's Cl bonded to Nb (the mean of 5 such atoms, at 205.83 eV in r²SCAN, which lie from 205.43 to 206.10); its sort is unchecked against measurements", "r²SCAN": -1.83, "HSE06": -1.84, "PBEsol": -1.88}]}, {"quantity": "shift from the substrate's own line, of a surface atom that the species has changed, in eV", "methods_and_checks": ["Plane-wave PAW DFT in VASP 6.6.1, as the difference of total energies with and without a core hole, corrected on a surface for the hole's periodic images. Each functional takes the same structure, which r²SCAN+rVV10 in our DFT code relaxed, mostly from a learned potential's proposal. Each element's binding energies are tied to one measured line, so the functionals' agreement on their size shows little, and it's their changes between members that test them. The runs have a frozen core, and on our test molecules r²SCAN's 2p shifts of Al, Si, P and S were on average 6 to 7% larger than all-electron PySCF's, by up to 0.6 eV, and some metals' were off by as large a share or more. A small shift whose initial- and final-state parts nearly cancel can be off by a larger one. A member with unlike atoms of an element gives the sort that its note names. Unless the quantity names an element, that atom can be of another element from one member to the next, as the one that binds comes first. Outside metals each face has its own zero, its vacuum level, so a change of binding energy between faces includes that of their potentials, and spectra wouldn't show it as it stands. Members can differ in their site and coverage, and their own records have the known errors."], "members": [{"member": "bare Ru(0001)", "note": "3d5/2 of surface Ru bonded to 9 Ru, and to Cl and Nb of the species; its sort is unchecked against measurements", "r²SCAN": -0.25, "RPBE": -0.23, "PBEsol": -0.2}, {"member": "Ru(0001), with a quarter layer of O in hcp hollows (2×2)", "note": "3d5/2 of surface Ru bonded to 9 Ru, and to Cl of the species; its sort is unchecked against measurements", "r²SCAN": -0.35, "RPBE": -0.32, "PBEsol": -0.29}, {"member": "β-Si₃N₄(0001) with 6.0 NH₂ and 6.0 NH per nm²", "note": "1s of surface N bonded to H and Si, and to Nb of the species; its sort is unchecked against measurements", "r²SCAN": 0.07, "HSE06": 0.12, "PBEsol": 0.04}, {"member": "hydroxylated α-Al₂O₃(0001), with 15.3 bridging OH per nm²", "note": "1s of surface O bonded to H and Al, and to Nb of the species; its own record has a doubt; its sort is unchecked against measurements", "r²SCAN": 1.51, "HSE06": 1.56, "PBEsol": 1.38}, {"member": "hydroxylated monoclinic HfO₂(-111), with 2.3 terminal OH and 2.3 bridging OH per nm²", "note": "4f7/2 of surface Hf bonded to 6 O, and to Cl of the species; its sort is unchecked against measurements", "r²SCAN": 0.19, "HSE06": 0.22, "PBEsol": 0.16}, {"member": "amorphous SiO₂ with 4.1 OH per nm²", "note": "1s of surface O bonded to H and Si, and to Nb of the species; its sort is unchecked against measurements", "r²SCAN": 0.37, "HSE06": 0.43, "PBEsol": 0.34}, {"member": "α-cristobalite SiO₂(101) with 4.9 single silanols per nm²", "note": "1s of surface O bonded to H and Si, and to Nb of the species; its sort is unchecked against measurements", "r²SCAN": 1.09, "HSE06": 1.14, "PBEsol": 1.0}, {"member": "α-cristobalite SiO₂(101) with 2.4 OSiMe₃ and 2.4 OH per nm²", "note": "1s of surface O bonded to H and Si, and to Nb of the species; its sort is unchecked against measurements", "r²SCAN": 1.38, "HSE06": 1.42, "PBEsol": 1.28}], "agreement": {"margin": 0.1, "all methods": {"on_each_member's_sign": {"agree": 7, "disagree": 0, "too_close_to_tell": 1}, "on_each_pair's_order": {"agree": 25, "disagree": 0, "too_close_to_tell": 3}}, "PBEsol against r²SCAN": {"on_each_member's_sign": {"agree": 7, "disagree": 0, "too_close_to_tell": 1}, "on_each_pair's_order": {"agree": 26, "disagree": 0, "too_close_to_tell": 2}, "mean_difference": -0.0375, "mean_absolute_difference_as_percent_of_the_mean_size": 10.0, "mean_absolute_difference_in_changes_between_members_as_percent_of_their_mean_size": 9.3}, "HSE06 against r²SCAN": {"on_each_member's_sign": {"agree": 5, "disagree": 0, "too_close_to_tell": 1}, "on_each_pair's_order": {"agree": 14, "disagree": 0, "too_close_to_tell": 1}, "mean_difference": 0.0467, "mean_absolute_difference_as_percent_of_the_mean_size": 6.1, "mean_absolute_difference_in_changes_between_members_as_percent_of_their_mean_size": 1.6}, "RPBE against r²SCAN": {"on_each_member's_sign": {"agree": 2, "disagree": 0}, "on_each_pair's_order": {"agree": 0, "disagree": 0, "too_close_to_tell": 1}, "mean_difference": 0.025, "mean_absolute_difference_as_percent_of_the_mean_size": 8.3, "mean_absolute_difference_in_changes_between_members_as_percent_of_their_mean_size": null}}}, {"quantity": "Nb 3d5/2 binding energy from the clean face's vacuum level, in eV", "methods_and_checks": ["Plane-wave PAW DFT in VASP 6.6.1, as the difference of total energies with and without a core hole, corrected on a surface for the hole's periodic images. Each functional takes the same structure, which r²SCAN+rVV10 in our DFT code relaxed, mostly from a learned potential's proposal. Each element's binding energies are tied to one measured line, so the functionals' agreement on their size shows little, and it's their changes between members that test them. The runs have a frozen core, and on our test molecules r²SCAN's 2p shifts of Al, Si, P and S were on average 6 to 7% larger than all-electron PySCF's, by up to 0.6 eV, and some metals' were off by as large a share or more. A small shift whose initial- and final-state parts nearly cancel can be off by a larger one. A member with unlike atoms of an element gives the sort that its note names. Unless the quantity names an element, that atom can be of another element from one member to the next, as the one that binds comes first. Outside metals each face has its own zero, its vacuum level, so a change of binding energy between faces includes that of their potentials, and spectra wouldn't show it as it stands. Members can differ in their site and coverage, and their own records have the known errors."], "members": [{"member": "Si(100)-(2×1), with one H on each dimer atom", "note": "3d5/2 of Nb in NbCl5, bonded to H and 5 Cl; its own record has a doubt; its sort is unchecked against measurements. Its energy was slow to settle, probably as electrons drifted into a level that the hole pulls down, so every functional's value may include some or all of that transfer. Its values, but for PBEsol's, are from a second start, which stops sooner, with less transfer of electrons, and where a transfer is real the first may be the better.", "HSE06": 212.31, "PBEsol": 211.69}, {"member": "β-Si₃N₄(0001) with 6.0 NH₂ and 6.0 NH per nm²", "note": "3d5/2 of Nb in NbCl5, bonded to 5 Cl, and to N of the surface; its own record has a doubt; its sort is unchecked against measurements. Its energy was slow to settle, probably as electrons drifted into a level that the hole pulls down, so every functional's value may include some or all of that transfer.", "r²SCAN": 210.55, "HSE06": 210.68, "PBEsol": 210.02}, {"member": "hydroxylated α-Al₂O₃(0001), with 15.3 bridging OH per nm²", "note": "3d5/2 of Nb in NbCl5, bonded to 5 Cl, and to O of the surface; its own record has a doubt; its sort is unchecked against measurements. Its energy was slow to settle, probably as electrons drifted into a level that the hole pulls down, so every functional's value may include some or all of that transfer. Its values, but for PBEsol's, are from a second start, which stops sooner, with less transfer of electrons, and where a transfer is real the first may be the better.", "HSE06": 212.27, "PBEsol": 211.43}, {"member": "hydroxylated monoclinic HfO₂(-111), with 2.3 terminal OH and 2.3 bridging OH per nm²", "note": "3d5/2 of Nb in NbCl5, bonded to 5 Cl, and to O of the surface; its own record has a doubt; its sort is unchecked against measurements. Its energy was slow to settle, probably as electrons drifted into a level that the hole pulls down, so every functional's value may include some or all of that transfer.", "r²SCAN": 212.74, "HSE06": 212.9, "PBEsol": 212.11}, {"member": "amorphous SiO₂ with 4.1 OH per nm²", "note": "3d5/2 of Nb in NbCl5, bonded to 5 Cl, and to O of the surface; its sort is unchecked against measurements", "r²SCAN": 213.8, "HSE06": 213.85, "PBEsol": 213.15}, {"member": "α-cristobalite SiO₂(101) with 4.9 single silanols per nm²", "note": "3d5/2 of Nb in NbCl5, bonded to 5 Cl, and to O of the surface; its sort is unchecked against measurements", "r²SCAN": 213.93, "HSE06": 213.99, "PBEsol": 213.29}, {"member": "α-cristobalite SiO₂(101) with 2.4 OSiMe₃ and 2.4 OH per nm²", "note": "3d5/2 of Nb in NbCl5, bonded to 5 Cl, and to O of the surface; its own record has a doubt; its sort is unchecked against measurements. Its energy was slow to settle, probably as electrons drifted into a level that the hole pulls down, so every functional's value may include some or all of that transfer.", "r²SCAN": 212.97, "HSE06": 213.1, "PBEsol": 212.34}]}, {"quantity": "Cl 2p3/2 binding energy from the clean face's vacuum level, in eV", "methods_and_checks": ["Plane-wave PAW DFT in VASP 6.6.1, as the difference of total energies with and without a core hole, corrected on a surface for the hole's periodic images. Each functional takes the same structure, which r²SCAN+rVV10 in our DFT code relaxed, mostly from a learned potential's proposal. Each element's binding energies are tied to one measured line, so the functionals' agreement on their size shows little, and it's their changes between members that test them. The runs have a frozen core, and on our test molecules r²SCAN's 2p shifts of Al, Si, P and S were on average 6 to 7% larger than all-electron PySCF's, by up to 0.6 eV, and some metals' were off by as large a share or more. A small shift whose initial- and final-state parts nearly cancel can be off by a larger one. A member with unlike atoms of an element gives the sort that its note names. Unless the quantity names an element, that atom can be of another element from one member to the next, as the one that binds comes first. Outside metals each face has its own zero, its vacuum level, so a change of binding energy between faces includes that of their potentials, and spectra wouldn't show it as it stands. Members can differ in their site and coverage, and their own records have the known errors."], "members": [{"member": "Si(100)-(2×1), with one H on each dimer atom", "note": "2p3/2 of Cl in NbCl5, bonded to Nb; the mean of 4 at 203.69 and 1 at 204.41 in r²SCAN; its own record has a doubt; its sort is unchecked against measurements. At least one line's energy was slow to settle, probably as electrons drifted into a level that the hole pulls down, so every functional's value may include some or all of that transfer. At least one line's values, but for PBEsol's, are from a second start, which stops sooner, with less transfer of electrons, and where a transfer is real the first may be the better.", "HSE06": 203.88, "PBEsol": 203.79}, {"member": "β-Si₃N₄(0001) with 6.0 NH₂ and 6.0 NH per nm²", "note": "2p3/2 of Cl in NbCl5, bonded to Nb; the mean of 4 at 201.86 and 1 at 202.36 in r²SCAN; its sort is unchecked against measurements", "r²SCAN": 201.96, "HSE06": 201.99, "PBEsol": 202.0}, {"member": "hydroxylated α-Al₂O₃(0001), with 15.3 bridging OH per nm²", "note": "2p3/2 of Cl in NbCl5, bonded to Nb; its own record has a doubt; its sort is unchecked against measurements", "r²SCAN": 203.1, "HSE06": 203.14, "PBEsol": 203.11}, {"member": "hydroxylated monoclinic HfO₂(-111), with 2.3 terminal OH and 2.3 bridging OH per nm²", "note": "2p3/2 of Cl in NbCl5, bonded to Nb, and to Hf of the surface; the mean of 1 at 203.68 and 1 at 204.07 in r²SCAN; its sort is unchecked against measurements", "r²SCAN": 203.87, "HSE06": 203.92, "PBEsol": 203.86}, {"member": "amorphous SiO₂ with 4.1 OH per nm²", "note": "2p3/2 of Cl in NbCl5, bonded to Nb; the mean of 4 at 204.48 and 1 at 205.05 in r²SCAN; its sort is unchecked against measurements", "r²SCAN": 204.6, "HSE06": 204.65, "PBEsol": 204.57}, {"member": "α-cristobalite SiO₂(101) with 4.9 single silanols per nm²", "note": "2p3/2 of Cl in NbCl5, bonded to Nb; the mean of 4 at 204.67 and 1 at 205.29 in r²SCAN; its sort is unchecked against measurements", "r²SCAN": 204.79, "HSE06": 204.84, "PBEsol": 204.77}, {"member": "α-cristobalite SiO₂(101) with 2.4 OSiMe₃ and 2.4 OH per nm²", "note": "2p3/2 of Cl in NbCl5, bonded to Nb; the mean of 4 at 203.86 and 1 at 204.59 in r²SCAN; its sort is unchecked against measurements", "r²SCAN": 204.0, "HSE06": 204.04, "PBEsol": 203.95}]}]}